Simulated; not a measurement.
{"formula": "Ta2Cr3Ga", "space_group": "R-3m", "property": "optical response and colour of a metal", "method": {"name": "r²SCAN", "program": "dft", "known_error": "In our tests on 21 metals, its reflectance near 633 nm missed the measured one by 4 percentage points in the median, but by 19 to 28 in copper, TiN and AuAl₂, and in an earlier test by 38 in VN."}, "notes": ["The spectrum is that of independent particles, without local fields or spin–orbit coupling. The free electrons' damping isn't calculated, but taken as 0.1 eV. The transitions between bands are smeared by 0.1 eV, and their lifetimes, which would smooth peaks and dips, are left out.", "A reflectance is a flat surface's at normal incidence, and the colour is that of its mirror reflection in daylight. They and ε are means over polarisations. The film is free-standing and has that mean ε, and the sunlight is AM1.5G. The sphere is far smaller than the wavelength, and a value for a range is a mean over photon energy.", "The lowest plasmon is taken as the first energy at which ε₁ rises through zero with an ε₂ under 2, or under 5 if that zero is sharp. The strongest peak of energy loss can lie far higher. Over 8 eV ε₁ often grazes zero, so the plasmon can be many eV wide, and another zero could have counted. Its energy hasn't been tested against measurement.", "The remaining notes are on the crystal's structure and ground state.", "r²SCAN puts the magnetic metals Cr, Fe and Co too low in energy beside many of their compounds, so one that has been made can seem unstable, most of all where that element is among its competing phases."], "structure": {"cell": {"a": 4.817, "c": 12.466}, "sites": [["Ta", "6c", 0, 0, 0.3779], ["Cr", "9d", 0.5, 0, 0.5], ["Ga", "3a", 0, 0, 0]], "relaxed_in": "r²SCAN", "starting_structure": "a calculated one from the Alexandria database"}, "values": {"unscreened_plasma_energy_of_free_electrons_eV": 4.22, "least_unscreened_plasma_energy_over_polarisations_eV": 4.15, "polarisation_of_plasmon_and_onset": "none, as they are those of the mean ε", "lowest_plasmon_eV": 21.09, "interband_onset_eV": null, "reflectance_percent": {"450 nm": 58, "550 nm": 60, "633 nm": 60, "650 nm": 60}, "permittivity_at_633_nm": {"ε1": 1.7, "ε2": 30}, "interband_ε2": {"0.5 eV": 73, "0.75 eV": 55, "1 eV": 46, "1.25 eV": 41, "1.5 eV": 35, "2 eV": 30, "3 eV": 19, "5 eV": 10}, "colour_CIELAB": {"L*": 82, "a*": -2, "b*": 2, "C*": 3}, "sunlight_absorbed_by_an_opaque_piece_percent": 38, "daylight_through_a_10_nm_film_percent": 14, "width_of_hyperbolic_range_eV": 0.0, "absorption_of_a_small_sphere_in_water_um2_per_um3": {"400 to 700 nm": 11, "700 to 1350 nm": 3.6}, "mean_interband_ε2_from_800_to_2500_nm": 48}, "ground_state": {"method": "r²SCAN", "program": "dft", "energy_above_hull_meV_per_atom": 88, "magnetic_order": "none"}, "notes_on_the_results": {"notes": ["The free electrons' plasma energy is 4.22 eV (4.2 across c and 4.1 along c). The mean ε₁ first rises through zero at 0.89 eV, but with an ε₂ of 51 that is too damped to count as a plasmon. The lowest zero that is sharp, or has little loss, is the plasmon at 21.09 eV.", "The mean ε₂ of the transitions between bands is already over 1 at 0.3 eV, the lowest energy that is looked at, so no onset is given. A clear window, in which it stays under 1 just above the plasmon, is looked for only where the plasmon lies under 5 eV.", "At 633 nm, by axis, ε is 4.7 + 33i across c and −4.3 + 25i along c.", "The absorption of a small sphere of it in water has no strong, clear peak between 0.5 and 5 eV, but rises to 53 μm² per μm³ by 5 eV. The sphere's plasmon needs ε₁ near −3.5 and a small ε₂.", "From 1.66 eV to 2.21 eV, ε₁ is negative for one polarisation and positive for another, and that is the widest of several such stretches. But to count as hyperbolic it has to be larger in size than ε₂ in both, and no such range is 0.05 eV wide. Within that stretch it comes nearest at 1.96 eV, where ε is 4.7 + 33i across c and −4.3 + 25i along c."]}, "run_times": {"this_property": ["r²SCAN single point with independent-particle optics (6 atoms, 9×9×9 k-mesh, 52 empty bands): 12 min on 4 vCPUs (AMD EPYC)."]}}